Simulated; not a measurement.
{"formula": "Rb2MnCr2Se6", "space_group": "C2/m", "property": "electric field gradients and quadrupole couplings", "method": {"name": "r²SCAN+rVV10", "program": "dft", "known_error": "In our tests on 74 crystals, none a known magnet or with a U, 83 quadrupole couplings lay typically 10% from the measured ones, but small ones can be far off, and in four salts with nearly degenerate d orbitals Fe's Mössbauer splittings were mostly 1.6 to 3 times too large."}, "notes": ["The gradients are for atoms at rest. Vzz is the tensor's principal value of largest size. A coupling is the size of eQVzz/h, for the isotope's tabulated quadrupole moment Q (Stone, IAEA, INDC(NDS)-0833, 2021). A site's number counts its element's sites in the structure's order.", "The gradients are those of the magnetic state, whose order, uneven filling of the orbitals or slight distortion can give a site a gradient or an asymmetry that the structure's symmetry forbids. Where it makes a site's atoms differ, the largest is given. An NQR line leaves out the hyperfine field of that order, which would split it.", "The remaining notes are on the crystal's structure and ground state.", "Without a U, the gap in r²SCAN+rVV10 of a compound with moments on an open d shell can be several times too narrow.", "r²SCAN+rVV10 can choose the wrong magnetic order, or give one to a crystal that really has none."], "caution": "The crystal's structure or ground state is in some doubt; see the notes after the results.", "values": {"sites": {"Rb": {"Vzz_1e21_V_per_m2": -7.38, "asymmetry": 0.05, "isotope": "87Rb", "quadrupole_coupling_size_MHz": 23.8, "highest_NQR_line_MHz": 11.9}, "Mn": {"Vzz_1e21_V_per_m2": 0.84, "asymmetry": 0.16, "Vzz_axis": "at 60° to its shortest bond (to Se)", "isotope": "55Mn", "quadrupole_coupling_size_MHz": 6.71, "highest_NQR_line_MHz": 2.0}, "Cr": {"Vzz_1e21_V_per_m2": 0.89, "asymmetry": 0.04, "isotope": "53Cr", "quadrupole_coupling_size_MHz": 3.22, "highest_NQR_line_MHz": 1.61}, "Se1": {"Vzz_1e21_V_per_m2": 11.3, "asymmetry": 0.46}, "Se2": {"Vzz_1e21_V_per_m2": 9.78, "asymmetry": 0.5}}}, "structure": {"cell": {"a": 6.423, "b": 11.119, "c": 8.195, "beta": 105.41}, "sites": [["Rb", "4g", 0, 0.168, 0], ["Mn", "2c", 0, 0, 0.5], ["Cr", "4h", 0, 0.3324, 0.5], ["Se", "4i", 0.2739, 0, 0.3283], ["Se", "8j", 0.2243, 0.1631, 0.6717]], "relaxed_in": "r²SCAN+rVV10", "starting_structure": "a calculated one from the Alexandria database"}, "ground_state": {"method": "r²SCAN+rVV10", "program": "dft", "energy_above_hull_meV_per_atom": 6, "magnetic_order": "ferromagnetic", "kind_of_order_is_decided_in_this_method": false}, "notes_on_the_results": {"notes": ["By Löwdin's projections, Mn's d orbitals hold 5.38 electrons, and dxy + dx²−y² − (dxz + dyz)/2 − dz² is +0.01, with z along the axis of Vzz. These counts move charge from anions to cations, so they compare only between sites with like neighbours, and to about 0.03 electron. A positive imbalance makes Vzz more positive, but uneven p orbitals, which aren't counted, often outweigh it.", "The remaining notes are on the crystal's structure and ground state.", "The magnetic order is undecided, since the lowest states are too close to rank with confidence.", "The gap depends on the order: in r²SCAN+rVV10 and on the same k-points, another state, with opposed spins and no net moment, has a gap that is 0.11 eV wider."]}, "run_times": {"this_property": ["r²SCAN+rVV10 single point with electric field gradients (11 atoms, 192 k-points, spin-polarised): 49 s on 16 vCPUs (AMD EPYC).", "r²SCAN+rVV10 single point (11 atoms, 192 k-points, spin-polarised): 55 s on 16 vCPUs (AMD EPYC).", "Together these used 28 vCPU-minutes."]}}